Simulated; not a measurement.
{"formula": "SnH3F9", "space_group": "Cc", "property": "orbital make-up of the electronic states", "method": {"name": "r²SCAN+rVV10, with Löwdin's projections of the states", "program": "our DFT code", "known_error": "In our tests on 61 crystals, our DFT code and VASP agreed within 0.05 eV on a centre and 1 point on a share nine times in ten, but another choice of orbitals often changes a share by 10 to 60% of itself, and typically moves a centre by 0.1 eV, or by 0.3 for an early metal's d and 0.7 for a metal's p."}, "notes": ["Our DFT code projects the states on free atoms' orbitals, made orthogonal by Löwdin's method, and our own script averages over energy, so counts and shares are approximate.", "A shell's centre is the mean energy of the middle 80% of its filled states, over all its element's atoms, and its marks are the means around their 10% and 90% points. Its count includes its share of the bonds, so a formally empty shell has one too.", "What a shell has below the lowest energy that is counted, as in the 2s bands of N, O and F, is left out, so its count can be short.", "Energies are from the valence-band top, and states are counted down to −12 eV, or −17 for Sn 5s. A shell may have gaps between its marks, so its centre is a mean and needn't be a level. Weight in a distant band can pull a mark far out, and the centre too.", "The shares of the highest filled and the lowest empty state are means over any states that are degenerate with them. Those within 0.3 eV can differ, since a flatter band nearby can outweigh that state.", "The rest of the states lies in shells that aren't named, such as most elements' outer s, or in no orbital, as between the atoms.", "These states are calculated without spin–orbit coupling, which would split Sn 5p.", "The remaining notes are on the crystal's structure and ground state.", "The gap of a halide in r²SCAN+rVV10 is typically 25 to 35% too narrow, by our tests."], "values": {"filled_shells": {"Sn 5s": {"electrons_per_atom": 0.6, "centre_eV": -6.17, "lower_mark_eV": -7.4, "upper_mark_eV": -4.2}, "Sn 5p": {"electrons_per_atom": 0.7, "centre_eV": -3.91, "lower_mark_eV": -6.6, "upper_mark_eV": -2.3}, "H 1s": {"electrons_per_atom": 0.3, "centre_eV": -6.36, "lower_mark_eV": -7.3, "upper_mark_eV": -4.6}, "F 2p": {"electrons_per_atom": 5.4, "centre_eV": -2.36, "lower_mark_eV": -5.7, "upper_mark_eV": -0.4}}, "shares_within_0.3_eV_of_the_valence_band_top_percent": {"F 2p": 100}, "shares_within_0.3_eV_of_the_conduction_band_bottom_percent": {"F 2p": 93, "the rest": 6}, "shares_of_the_highest_filled_state_percent": {"F 2p": 100}, "shares_of_the_lowest_empty_state_percent": {"F 2p": 91, "Sn 5s": 2, "H 1s": 1, "the rest": 6}}, "structure": {"cell": {"a": 12.511, "b": 7.605, "c": 7.278, "beta": 121.77}, "sites": [["Sn", "4a", 0, 0.2231, 0], ["H", "4a", 0.0174, 0.4501, 0.6845], ["H", "4a", 0.0568, 0.1218, 0.4222], ["H", "4a", 0.2662, 0.3311, 0.1265], ["F", "4a", 0.0194, 0.0392, 0.5287], ["F", "4a", 0.0696, 0.4764, 0.1345], ["F", "4a", 0.0908, 0.1897, 0.3384], ["F", "4a", 0.1648, 0.2105, 0.0309], ["F", "4a", 0.2737, 0.2705, 0.7855], ["F", "4a", 0.283, 0.087, 0.8023], ["F", "4a", 0.3385, 0.4119, 0.2021], ["F", "4a", 0.3575, 0.2171, 0.5133], ["F", "4a", 0.4534, 0.1357, 0.2353]], "relaxed_in": "r²SCAN+rVV10", "starting_structure": "a calculated one from the Alexandria database"}, "ground_state": {"method": "r²SCAN+rVV10", "program": "our DFT code", "energy_above_hull_meV_per_atom": 36, "magnetic_order": "none"}, "run_times": {"this_property": ["Our DFT code, r²SCAN+rVV10 single point with density of states (26 atoms, 4×4×4 k-mesh, 9×9×9 k-mesh for the density of states): 2.8 min on 16 vCPUs (Intel Xeon)."]}}